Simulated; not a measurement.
{"formula": "HfMoMn4", "space_group": "F-43m", "property": "orbital make-up of the electronic states", "method": {"name": "r²SCAN, with Löwdin's projections of the states", "program": "our DFT code", "known_error": "In our tests on 61 crystals, our DFT code and VASP agreed within 0.05 eV on a centre and 1 point on a share nine times in ten, but another choice of orbitals often changes a share by 10 to 60% of itself, and typically moves a centre by 0.1 eV, or by 0.3 for an early metal's d and 0.7 for a metal's p."}, "notes": ["Our DFT code projects the states on free atoms' orbitals, made orthogonal by Löwdin's method, and our own script averages over energy, so counts and shares are approximate.", "A shell's centre is the mean energy of the middle 80% of its filled states, over all its element's atoms, and its marks are the means around their 10% and 90% points. Its count includes its share of the bonds, so a formally empty shell has one too.", "Energies are from the Fermi level, and states are counted down to −12 eV, or −17 for Hf 5d and Mo 4d. A shell may have gaps between its marks, so its centre is a mean and needn't be a level. Weight in a distant band can pull a mark far out, and the centre too.", "Densities of states are of both spins, and are converged to about 5%, except beside narrow peaks and in dips. Those at the Fermi level are averaged over about 0.1 eV, so beside a steep edge they take in its tail.", "The rest of the states lies in shells that aren't named, such as most elements' outer s, or in no orbital, as between the atoms. Most metals' empty p shells aren't projected on, so their neighbours' counts and shares take in part of that weight.", "These states are calculated without spin–orbit coupling, which would split Hf 5d.", "The remaining notes are on the crystal's structure and ground state.", "r²SCAN can give a metal moments that are too large, or that the real one lacks, and can choose the wrong order.", "r²SCAN's large moments on Mn made several metals' volumes over 5% too large in our tests."], "caution": "The crystal's structure or ground state is in some doubt; see the notes after the results.", "values": {"filled_shells": {"Hf 5d": {"electrons_per_atom": 3.2, "centre_eV": -2.1, "lower_mark_eV": -4.5, "upper_mark_eV": -0.3}, "Mo 4d": {"electrons_per_atom": 5.5, "centre_eV": -1.69, "lower_mark_eV": -4.1, "upper_mark_eV": -0.4}, "Mn 3d": {"electrons_per_atom": 5.7, "centre_eV": -2.9, "lower_mark_eV": -4.3, "upper_mark_eV": -0.9}}, "states_at_the_fermi_level_per_eV_per_atom": 0.64, "mean_states_per_eV_per_atom_in_ranges_from_the_fermi_level": {"−1.5 to 0 eV": 1.05, "−0.3 to 0 eV": 0.99, "0 to 0.3 eV": 0.73, "0 to 1.5 eV": 1.01}, "shares_at_the_fermi_level_percent": {"Mn 3d": 46, "Mo 4d": 21, "Hf 5d": 17, "the rest": 16}, "states_at_the_fermi_level_per_eV_per_atom_of_its_element": {"Hf 5d": 0.66, "Mo 4d": 0.81, "Mn 3d": 0.44}}, "structure": {"cell": {"a": 7.093}, "sites": [["Hf", "4a", 0, 0, 0], ["Mo", "4c", 0.25, 0.25, 0.25], ["Mn", "16e", 0.6249, 0.6249, 0.6249]], "relaxed_in": "r²SCAN", "starting_structure": "a calculated one from the Alexandria database"}, "ground_state": {"method": "r²SCAN", "program": "our DFT code", "energy_above_hull_meV_per_atom": 82, "magnetic_order": "antiferromagnetic"}, "notes_on_the_results": {"notes": ["Within 1.5 eV of the Fermi level the density of states, per eV and atom and averaged over about 0.1 eV, is highest (1.35) at −1.20 eV. It stays above half of that from −1.83 to −0.03 eV, which reaches beyond those 1.5 eV. Within 1.5 eV of the Fermi level it is lowest (0.63) at +0.05 eV.", "The remaining notes are on the crystal's structure and ground state.", "In its magnetic order, a distortion strains the crystal by up to 1.0% and shifts atoms by up to 0.05 Å, which is averaged out in the structure that is given."]}, "run_times": {"this_property": ["Our DFT code, r²SCAN single point with density of states (12 atoms, 245 k-points, 1,690-point k-mesh for the density of states, spin-polarised): 1.8 min on 16 vCPUs (AMD EPYC)."]}}